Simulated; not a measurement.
{"material": "amorphous Al₀.₆Hf₀.₄O₁.₀₃N₀.₄₄ on GaN", "family": "amorphous insulators on GaN and silicon carbide", "design": {"channel": "GaN", "host": "Al", "guest": "Hf", "share": 0.4, "nitrogen": 0.3}, "what": "one cell of amorphous Al₀.₆Hf₀.₄O₁.₀₃N₀.₄₄", "formula": "Al29Hf19N21O50", "method": "Quenched from the melt with the learned potential PET-MAD, which also gave the vibrations, and relaxed with its cell in r²SCAN (our DFT code). The gap with vibrations is from one snapshot, so its difference from the gap at rest is noisy. A gap is at Γ. It passes over one filled level for every 20 anions, and up to as many empty ones that are spread over fewer than ten atoms. The optical permittivity is from r²SCAN in VASP.", "check_against_measurements": {"summary": "Barriers for holes were compared with 18 photoemission values from three groups, mostly of simple oxides on GaN. A change of insulator within one group's values was 0.63 eV off, against 1.03 eV for predicting no change, but among the metal oxides alone it was hardly better than predicting no change. Barriers for electrons failed the same check (1.6 eV off, no better than no change), and oxynitrides, the interface's own dipole and the other properties are unchecked.", "properties": {"barrier for holes": {"bar": "missed, with an error in a change of 0.63 eV, where 0.5 was allowed and predicting no change gives 1.03", "least_change_taken_as_resolved": "0.65 eV"}}, "failed": {"barrier for electrons": "an error in a change of 1.63 eV, against a bar of 0.50 and 1.60 for predicting no change"}}, "known_limit": "Against 12 measured cases on GaN and SiC, ten of this method's conduction edges were within about 0.8 eV, as often high as low. MgO's was about 3 eV too low, and that of an oxide of Al and Ti 1.5 eV too high. So a change in the barrier for electrons between insulators was no better than predicting none.", "caveats": ["By our own rule, a cell is partly crystallised if its cations' strongest Bragg peak is over half a perfect crystal's. Glassy ones have 0.15 to 0.4 of it, and some lie between.", "The hybrid's gaps of these glasses can miss those of real films by about 2 eV either way. Silica's is 9.9 eV against a measured 8.9 (Afanas'ev and Stesmans, 2000), and MgO's barriers on GaN are 2.3 eV for holes and 0.1 for electrons, against a measured 1.2 and 2.8 (Supardan and colleagues, 2019)."], "quench_ps": 13.8, "partly_crystallised": false, "density_g_cm3": 6.087, "optical_permittivity_zz": 3.896, "gap_ev": {"r2scan": 3.6, "hse06": 4.469, "dielectric_dependent_pbe0": 5.269, "dielectric_dependent_pbe0_with_vibrations": 5.132}, "cations": {"Al": {"anions_around": 4.379, "median_bond_angstrom": 1.828}, "Hf": {"anions_around": 6.316, "median_bond_angstrom": 2.152}}, "largest_force_left_ev_angstrom": 0.031, "structure_from_learned_potential": {"lattice_angstrom": [[11.323, 0.0, 0.0], [0.0, 11.323, 0.0], [0.0, 0.0, 11.323]], "sites_fractional": [["Al", 0.6463, 0.3674, 0.1449], ["N", 0.933, 0.8683, 0.194], ["Al", 0.3563, 0.4339, 0.7476], ["O", 0.4657, 0.1423, 0.7208], ["N", 0.4361, 0.7927, 0.7526], ["N", 0.1545, 0.0387, 0.765], ["O", 0.0715, 0.7882, 0.3636], ["Al", 0.14, 0.3831, 0.9407], ["O", 0.1038, 0.0381, 0.413], ["Al", 0.4537, 0.453, 0.3053], ["N", 0.5149, 0.5835, 0.3981], ["Hf", 0.1085, 0.0109, 0.5963], ["N", 0.9649, 0.1235, 0.5799], ["N", 0.9991, 0.8009, 0.9571], ["Hf", 0.4351, 0.418, 0.0012], ["N", 0.9412, 0.6472, 0.7223], ["O", 0.3508, 0.004, 0.8675], ["N", 0.403, 0.0511, 0.1376], ["O", 0.0707, 0.0501, 0.0117], ["O", 0.8001, 0.3666, 0.1362], ["O", 0.5738, 0.4358, 0.582], ["O", 0.2105, 0.8218, 0.0604], ["O", 0.3754, 0.3949, 0.4333], ["O", 0.2596, 0.889, 0.6254], ["O", 0.147, 0.237, 0.8827], ["Al", 0.4046, 0.6978, 0.3623], ["Hf", 0.795, 0.0116, 0.2331], ["N", 0.5116, 0.4142, 0.8182], ["Al", 0.4629, 0.1405, 0.0203], ["Al", 0.9283, 0.4924, 0.7612], ["Hf", 0.7487, 0.0338, 0.8798], ["Hf", 0.9827, 0.5179, 0.0761], ["Hf", 0.0887, 0.1771, 0.1451], ["O", 0.3976, 0.7715, 0.5045], ["O", 0.5406, 0.2207, 0.5061], ["O", 0.7874, 0.9876, 0.0549], ["Al", 0.8352, 0.2683, 0.2477], ["Hf", 0.6139, 0.1015, 0.6232], ["O", 0.9857, 0.8732, 0.5917], ["O", 0.3917, 0.1779, 0.357], ["O", 0.77, 0.4986, 0.4908], ["Al", 0.0647, 0.9053, 0.0739], ["Al", 0.144, 0.6607, 0.4219], ["O", 0.7494, 0.2069, 0.5601], ["Hf", 0.6839, 0.3372, 0.4592], ["O", 0.64, 0.6682, 0.6068], ["N", 0.1691, 0.2276, 0.2988], ["N", 0.1426, 0.5939, 0.0411], ["Al", 0.3819, 0.249, 0.5143], ["O", 0.5739, 0.0607, 0.9504], ["Al", 0.8717, 0.9824, 0.5425], ["O", 0.0049, 0.4492, 0.8927], ["O", 0.4942, 0.8388, 0.9846], ["O", 0.6063, 0.6401, 0.8619], ["Al", 0.3106, 0.7244, 0.6486], ["Al", 0.6805, 0.6124, 0.9988], ["Al", 0.3589, 0.934, 0.5098], ["Hf", 0.8376, 0.8046, 0.0513], ["Al", 0.4939, 0.9475, 0.8705], ["Al", 0.4435, 0.5044, 0.5262], ["N", 0.4205, 0.7698, 0.2135], ["O", 0.28, 0.4339, 0.8878], ["Al", 0.5389, 0.2516, 0.8095], ["Al", 0.1409, 0.7254, 0.9461], ["Al", 0.8958, 0.7385, 0.84], ["O", 0.668, 0.7396, 0.0914], ["O", 0.9885, 0.6126, 0.4705], ["O", 0.3137, 0.9543, 0.3615], ["O", 0.1702, 0.6865, 0.5744], ["N", 0.9, 0.1238, 0.8337], ["O", 0.7937, 0.8548, 0.8673], ["N", 0.0909, 0.357, 0.1037], ["N", 0.8638, 0.3238, 0.3941], ["O", 0.6114, 0.9513, 0.7663], ["N", 0.3158, 0.3084, 0.6579], ["O", 0.0264, 0.5342, 0.2566], ["N", 0.3521, 0.4536, 0.1722], ["O", 0.2818, 0.1016, 0.5351], ["Hf", 0.1707, 0.417, 0.2742], ["Al", 0.0526, 0.1074, 0.8688], ["N", 0.5314, 0.2607, 0.1066], ["Hf", 0.575, 0.8311, 0.6384], ["Hf", 0.918, 0.6954, 0.3051], ["Hf", 0.2907, 0.1744, 0.7752], ["O", 0.8686, 0.6425, 0.1481], ["O", 0.2134, 0.7601, 0.813], ["Hf", 0.5227, 0.1355, 0.2502], ["Hf", 0.2971, 0.6279, 0.1354], ["O", 0.7637, 0.7125, 0.3776], ["O", 0.4038, 0.6084, 0.9867], ["O", 0.4029, 0.2378, 0.9153], ["O", 0.3696, 0.5655, 0.6527], ["O", 0.1367, 0.9802, 0.2042], ["O", 0.5956, 0.3776, 0.2986], ["O", 0.8271, 0.6292, 0.9427], ["O", 0.6165, 0.9583, 0.2239], ["O", 0.9494, 0.3934, 0.6374], ["Al", 0.6719, 0.6181, 0.4573], ["Al", 0.934, 0.4522, 0.4852], ["O", 0.6037, 0.4896, 0.0577], ["N", 0.6843, 0.1895, 0.7762], ["Hf", 0.3087, 0.9145, 0.1865], ["N", 0.9398, 0.1464, 0.2349], ["Al", 0.0291, 0.9344, 0.318], ["O", 0.7074, 0.1699, 0.2767], ["Al", 0.2579, 0.9088, 0.7866], ["Al", 0.2508, 0.1042, 0.3725], ["Hf", 0.8513, 0.2404, 0.7057], ["Al", 0.4694, 0.7127, 0.8912], ["N", 0.2605, 0.6123, 0.3263], ["O", 0.7288, 0.9566, 0.5869], ["O", 0.7812, 0.429, 0.7743], ["O", 0.88, 0.9641, 0.3883], ["Al", 0.5527, 0.8355, 0.1368], ["Hf", 0.638, 0.5147, 0.7315], ["O", 0.504, 0.968, 0.5466], ["Hf", 0.012, 0.2167, 0.4165], ["Al", 0.0148, 0.7131, 0.6027], ["O", 0.0803, 0.3875, 0.4347]]}, "structure_after_r2scan": {"lattice_angstrom": [[11.409, -0.174, 0.144], [-0.174, 10.984, 0.196], [0.144, 0.196, 11.476]], "sites_fractional": [["Al", 0.6505, 0.3741, 0.1452], ["N", 0.9329, 0.871, 0.195], ["Al", 0.363, 0.428, 0.7575], ["O", 0.4662, 0.1224, 0.7389], ["N", 0.4276, 0.7972, 0.7453], ["N", 0.1514, 0.0456, 0.7669], ["O", 0.0761, 0.7924, 0.3583], ["Al", 0.1363, 0.409, 0.955], ["O", 0.11, 0.0444, 0.41], ["Al", 0.4491, 0.4372, 0.3122], ["N", 0.5139, 0.5795, 0.3982], ["Hf", 0.1162, 0.0254, 0.5953], ["N", 0.9675, 0.1278, 0.5724], ["N", 0.9995, 0.7725, 0.9771], ["Hf", 0.4346, 0.4081, 0.0098], ["N", 0.9337, 0.6538, 0.7237], ["O", 0.3355, 0.9979, 0.8783], ["N", 0.4404, 0.0174, 0.1373], ["O", 0.0554, 0.0365, 0.0107], ["O", 0.8054, 0.3829, 0.1329], ["O", 0.5761, 0.4266, 0.5868], ["O", 0.2105, 0.8106, 0.0692], ["O", 0.3782, 0.3852, 0.4497], ["O", 0.258, 0.8949, 0.6235], ["O", 0.1333, 0.2409, 0.9119], ["Al", 0.4004, 0.6894, 0.3587], ["Hf", 0.801, 0.011, 0.2359], ["N", 0.5147, 0.3934, 0.8272], ["Al", 0.4646, 0.1382, 0.0321], ["Al", 0.9279, 0.4935, 0.7602], ["Hf", 0.7526, 0.0335, 0.8796], ["Hf", 0.9598, 0.5273, 0.0772], ["Hf", 0.0893, 0.182, 0.1292], ["O", 0.3831, 0.7645, 0.4959], ["O", 0.5345, 0.2106, 0.5064], ["O", 0.7802, 0.9945, 0.056], ["Al", 0.8455, 0.2773, 0.2406], ["Hf", 0.6173, 0.0967, 0.6189], ["O", 0.9946, 0.878, 0.5886], ["O", 0.3991, 0.1851, 0.3272], ["O", 0.7685, 0.4986, 0.4831], ["Al", 0.0672, 0.8931, 0.0815], ["Al", 0.1434, 0.6618, 0.4205], ["O", 0.7511, 0.2017, 0.5468], ["Hf", 0.6856, 0.3351, 0.4505], ["O", 0.6349, 0.6614, 0.6041], ["N", 0.1706, 0.2339, 0.2809], ["N", 0.1541, 0.5697, 0.0424], ["Al", 0.3815, 0.2456, 0.5393], ["O", 0.5664, 0.0948, 0.9281], ["Al", 0.8779, 0.9795, 0.5409], ["O", 0.0022, 0.4632, 0.8927], ["O", 0.4989, 0.8539, 0.9675], ["O", 0.6042, 0.6453, 0.8508], ["Al", 0.3085, 0.7197, 0.6434], ["Al", 0.6666, 0.6226, 0.9926], ["Al", 0.3609, 0.9299, 0.5042], ["Hf", 0.8318, 0.8062, 0.0573], ["Al", 0.4852, 0.9703, 0.8504], ["Al", 0.4498, 0.4997, 0.5315], ["N", 0.4208, 0.7663, 0.2103], ["O", 0.2827, 0.4307, 0.8906], ["Al", 0.5573, 0.2293, 0.8184], ["Al", 0.1451, 0.7121, 0.9543], ["Al", 0.9014, 0.7331, 0.8505], ["O", 0.6567, 0.7526, 0.0806], ["O", 0.9868, 0.6158, 0.4716], ["O", 0.3154, 0.9583, 0.3598], ["O", 0.1682, 0.6816, 0.5737], ["N", 0.9005, 0.1276, 0.8277], ["O", 0.8112, 0.8597, 0.8729], ["N", 0.0639, 0.3632, 0.1088], ["N", 0.8681, 0.3297, 0.3857], ["O", 0.6188, 0.9449, 0.7699], ["N", 0.3181, 0.2962, 0.6791], ["O", 0.0138, 0.5495, 0.2503], ["N", 0.3559, 0.4482, 0.177], ["O", 0.2857, 0.1121, 0.5203], ["Hf", 0.1598, 0.4282, 0.2589], ["Al", 0.0459, 0.1068, 0.8731], ["N", 0.5426, 0.2578, 0.1063], ["Hf", 0.5807, 0.8268, 0.6435], ["Hf", 0.9145, 0.6998, 0.3069], ["Hf", 0.283, 0.1775, 0.8134], ["O", 0.8449, 0.6451, 0.16], ["O", 0.2043, 0.7563, 0.8166], ["Hf", 0.5384, 0.1314, 0.2513], ["Hf", 0.3064, 0.6269, 0.1311], ["O", 0.763, 0.7244, 0.3825], ["O", 0.4096, 0.6099, 0.9842], ["O", 0.366, 0.23, 0.9636], ["O", 0.3746, 0.5598, 0.656], ["O", 0.142, 0.9837, 0.199], ["O", 0.596, 0.3766, 0.2962], ["O", 0.817, 0.6256, 0.9513], ["O", 0.6279, 0.9542, 0.2365], ["O", 0.9518, 0.4012, 0.6328], ["Al", 0.6685, 0.6196, 0.455], ["Al", 0.9351, 0.454, 0.4793], ["O", 0.5996, 0.4917, 0.0561], ["N", 0.6948, 0.1836, 0.7584], ["Hf", 0.3094, 0.909, 0.1927], ["N", 0.9429, 0.149, 0.2296], ["Al", 0.0341, 0.9415, 0.3167], ["O", 0.716, 0.1767, 0.2768], ["Al", 0.2542, 0.9071, 0.7831], ["Al", 0.2584, 0.1175, 0.3616], ["Hf", 0.8583, 0.238, 0.6901], ["Al", 0.47, 0.7226, 0.8848], ["N", 0.2543, 0.6073, 0.3218], ["O", 0.7328, 0.9509, 0.5856], ["O", 0.7815, 0.4263, 0.7714], ["O", 0.8878, 0.9678, 0.389], ["Al", 0.5443, 0.8594, 0.1261], ["Hf", 0.638, 0.5059, 0.7333], ["O", 0.506, 0.9582, 0.5461], ["Hf", 0.0141, 0.2174, 0.4018], ["Al", 0.0156, 0.7145, 0.6026], ["O", 0.0806, 0.3922, 0.4241]]}, "run_times": ["r²SCAN and HSE06 on the channel's crystal in our DFT code (4 atoms): 11 s on 16 vCPUs (Intel Xeon).", "melt, quench and vibrations of the glass with PET-MAD, 6 runs (119 atoms): 1,977 to 2,906 s each on 4 vCPUs (AMD EPYC).", "r²SCAN relaxation of the glass in our DFT code, 6 runs (119 atoms): 274 to 944 s each on 16 vCPUs (Intel Xeon).", "levels of the glass in our DFT code, once with HSE06 and twice with dielectric-dependent PBE0, 6 runs (119 atoms): 588 to 888 s each on 16 vCPUs (Intel Xeon).", "melt and quench of the insulator on the channel with PET-MAD, 10 runs (300 atoms): 1,550 to 3,020 s each on 16 vCPUs (AMD EPYC).", "r²SCAN relaxation of the stack in our DFT code, 10 runs (390 atoms): 512 to 1,685 s each on 16 vCPUs (Intel Xeon)."]}